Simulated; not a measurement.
{"formula": "Bi2S3", "space_group": "Pnma", "property": "a calculation that gave no result", "of": {"calculation": "the peeling of one layer"}, "method": {"name": "the peeling of one layer, for the crystal as relaxed in r²SCAN+rVV10", "program": "Our DFT code for the ground state"}, "notes": ["The remaining notes are on the crystal's structure and ground state.", "Without spin–orbit coupling, the gap in r²SCAN+rVV10 of a compound of Pb, Bi or Po can be far wider than the real one, as it is in PbTe and Bi₂Te₃.", "With spin–orbit coupling a gap in r²SCAN+rVV10 is usually too narrow, so it needn't be nearer the real one than the gap without."], "caution": "The crystal's structure or ground state is in some doubt; see the notes after the results.", "structure": {"cell": {"a": 11.361, "b": 3.987, "c": 11.076}, "sites": [["Bi", "4c", 0.0132, 0.25, 0.1742], ["Bi", "4c", 0.3393, 0.25, 0.9672], ["S", "4c", 0.0491, 0.25, 0.6286], ["S", "4c", 0.2141, 0.25, 0.3067], ["S", "4c", 0.3784, 0.25, 0.5573]], "relaxed_in": "r²SCAN+rVV10", "starting_structure": "a measured one from the Crystallography Open Database"}, "ground_state": {"method": "r²SCAN+rVV10", "program": "our DFT code", "energy_above_hull_meV_per_atom": 0, "magnetic_order": "none"}, "notes_on_the_results": {"notes": ["One of the crystal's layers was to be taken out into vacuum, but its cell was still changing at our limit on its steps.", "The remaining notes are on the crystal's structure and ground state.", "Only estimates put some other structures of this formula higher, so one may still be lower. They rest partly on a stored DFT result in ABINIT's r²SCAN, shifted by a fit to the scale of our DFT code's r²SCAN+rVV10, and partly on a structure that a learned potential relaxed, and DFT didn't."]}, "run_times": {"this_calculation": ["Our DFT code, r²SCAN+rVV10 single point, 2 runs: 19 s (20 atoms, 36 k-points) and 32 s (10 atoms, 12 k-points, cell with vacuum) on 4 vCPUs (AMD EPYC).", "Our DFT code, r²SCAN+rVV10 relaxation in a fixed cell, 11 runs (10 atoms, 12 k-points, cell with vacuum): from 39 s (6 steps) to 2.4 min (9 steps) on 16 vCPUs, summing to 15 min.", "Together these used 4.1 vCPU-hours."]}}